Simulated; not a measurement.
{"formula": "CaNi2O4", "space_group": "P-1", "property": "refractive index and optical absorption", "method": {"name": "r²SCAN+U by independent particles, moved to HSE06's gap, without excitons, local fields, phonons or spin–orbit coupling", "program": "dft", "known_error": "We have no test on magnets, and in our tests on 54 other crystals with direct gaps over 1.2 eV, it missed the refractive index measured below the gap by 3% on average."}, "notes": ["The onsets share the error of HSE06's gap. In our tests on 44 magnetic insulators of 3d metals, HSE06 missed the measured gap, mostly an edge of absorption, by 0.7 eV on average, and was usually too wide.", "The remaining notes are on the crystal's structure and ground state.", "In our tests on oxides, the gap in r²SCAN with a U missed measured ones by 0.5 eV on average, and was about as often too wide as too narrow.", "r²SCAN+U can choose the wrong magnetic order, or give one to a crystal that really has none.", "With a U, an order of the d orbitals can distort a crystal far more than it really does."], "caution": "Some of these results are doubtful; see the notes after them.", "values": {"refractive_index_at_long_wavelengths": 2.24, "electronic_permittivity": 5.02, "refractive_index_at_589_nm": 2.39, "refractive_index_at_589_nm_by_polarisation": {"at 50° from c": 2.08, "at 43° from c": 2.46, "at 36° from b": 2.61}, "birefringence_at_long_wavelengths": 0.439, "birefringence_at_589_nm": 0.53, "abbe_number": null, "onset_of_direct_absorption_at_1_per_μm_eV": 2.71, "onset_above_band_gap_eV": 0.36, "onset_of_direct_absorption_at_10_per_μm_eV": 3.67, "direct_absorption_at_589_nm_per_μm": 0, "efficiency_of_an_ideal_solar_cell_0.5_μm_thick_by_direct_absorption_percent": 7.3}, "structure": {"cell": {"a": 3.089, "b": 4.858, "c": 5.517, "alpha": 97.78, "beta": 103.22, "gamma": 94.36}, "sites": [["Ca", "1a", 0, 0, 0], ["Ni", "2i", 0.2543, 0.7446, 0.4971], ["O", "2i", 0.1281, 0.3865, 0.3118], ["O", "2i", 0.3793, 0.0999, 0.7013]], "relaxed_in": "r²SCAN+U (U = 2.4 eV on Ni)", "starting_structure": "a calculated one from the Alexandria database"}, "ground_state": {"method": "r²SCAN+U", "program": "dft", "energy_above_hull_meV_per_atom": 52, "magnetic_order": "antiferromagnetic"}, "notes_on_the_results": {"notes": ["Every transition is moved up by 1.51 eV, which makes the least direct gap 2.70 eV, as in HSE06. The band gap in HSE06 is 2.35 eV, and without phonons nothing is absorbed between the two.", "The transition across r²SCAN+U's least direct gap is weak: its Kane energy 2|p|²/m is 0.02 eV, as a mean over polarisations. No transition at that point up to 3.0 eV higher has a mean Kane energy of 1 eV.", "The polarisations' onsets lie close together: their spread, from where one reaches 1 per μm to where all do, is 0.04 eV.", "Up to 10 eV, the mean ε₂, smoothed by 0.1 eV, has 5 peaks, of which the lowest in energy and the most prominent are 1.4 at 3.0 eV, 6.3 at 4.3 eV, 6.7 at 5.3 eV and 2.5 at 8.6 eV.", "The mean index rises by 0.1797 from 656 to 486 nm, for an Abbe number of 7.8, which doesn't count, since the crystal absorbs at or near those wavelengths.", "Sunlight (AM1.5G) offers 8.2 mA/cm² above the band gap of 2.35 eV, of which a film 500 nm thick on a mirror, with no reflection at its front, absorbs 3.9 by direct transitions. With only the radiative loss of a perfect absorber with that gap, a film's efficiency would be 7.3%. With so indirect a gap a real film also absorbs with a phonon's help, as silicon does, and could be far more efficient. That is as uncertain as the absorption near the edge.", "The shift exceeds the gap that it corrects, so the strength of the absorption near the edge is uncertain. Where that absorption is strong, the index is uncertain too, even at long wavelengths. In a magnet one shift for all transitions is crude, and those within an ion's own shell, which colour many such crystals, are missing.", "The remaining notes are on the crystal's structure and ground state.", "The crystal's relaxation began in space group C2/m with 7 atoms in the primitive cell, and didn't keep that symmetry.", "Another structure of this formula, one from the Materials Project in space group Pnma, lies 42 meV per atom below the crystal."]}, "run_times": {"this_property": ["HSE06 single point with band energies (14 atoms, 48 k-points, bands at 10 k-points, spin-polarised): 39 s on 16 vCPUs (AMD EPYC).", "r²SCAN+U single point with independent-particle optics (14 atoms, 576 k-points, 288-point k-mesh for the optics, 138 bands, k·p interpolation between the k-points, spin-polarised): 98 s on 16 vCPUs (AMD EPYC).", "r²SCAN+U single point with independent-particle optics (14 atoms, 576 k-points, 1 k-point for the optics, 48 empty bands, spin-polarised): 2.8 min on 16 vCPUs (AMD EPYC).", "Together these used 81 vCPU-minutes."]}}